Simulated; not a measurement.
{"material": "amorphous SiO₂/largely crystalline HfO₂ with an oxide layer of 75% Li and 25% Eu", "family": "dipole layers between amorphous silica and largely crystalline hafnia", "design": {"dopant": "Li", "codopant": "Eu", "share": 25}, "added_cations_1e14_per_cm2": {"Eu": 1.81, "Li": 5.44}, "method": "Learned potentials made this structure. NEP89 quenched the two films, and PET-MAD relaxed them, and then, with every mass set to 25 u, melted the middle of the stack at 5000 K, held it at 3200 K for 4.5 ps, cooled it to 1400 K in 9 ps and then to 100 K, and relaxed it. r²SCAN in VASP at 420 eV (PAW, Γ point, dipole correction) then relaxed it for up to 12 steps, towards 0.12 eV/Å. Atoms tagged 0 stayed where the potentials put them, and those tagged 2 moved as one body. A threshold shift is the vacuum step of a blank, which is the same stack with a layer of HfO₂, less this stack's. The learned potential is poor for open 4f shells, so it melted Y in place of Eu, and only the DFT relaxation tells the two apart. There Eu is trivalent, with its 4f electrons held in the core, so their levels are left out of the gap. Our DFT code has no PAW file of Eu, Gd or Yb with 4f in the core, so VASP calculated these cells. The undoped ones are our DFT code's.", "check_against_measurements": "This method missed its check: for six elements, differences between mean shifts were 0.32 V off, where 0.25 was allowed and predicting no change gives 0.44. That supports a large change's direction, and not its size. The other quantities are unchecked. No measured shift was compared for Eu. No measured shift was compared for Li.", "limits": "There is no silicon channel, gate metal or fixed charge, and the layer was put at the interface by hand. The potentials have no explicit long-range electrostatics. PET-MAD's energies favour large dipoles more than r²SCAN's do, so it probably exaggerates differences between layers. The slab's free faces can set its gap. The melt's height is fixed by an assumed volume for each oxide, which the added thickness mostly repeats.", "note": "This is one small glass. Its step scatters from glass to glass by 0.6 to 1.2 V, depending on the layer, so only the mean of many is a prediction. A state's shares are of its weight inside VASP's PAW spheres, and another division would give other shares.", "zero_of_the_shifts": "The blank only adds HfO₂ to HfO₂, which should shift nothing, yet its vacuum step lies 0.26 ± 0.05 V from that of the stack with no layer, for an unknown cause. So the zero of these shifts is unsure by about that much, and those from the blank were mostly more negative than the measured ones.", "threshold_shift_of_all_cells_V": {"mean": -0.708, "standard_error": 0.075, "cells": 128, "mean_from_the_stack_with_no_layer": -0.443}, "r2SCAN": {"vacuum_step_hafnia_less_silica_eV": 0.062, "slab_gap_eV": 3.388, "highest_filled_state_shares": {"O": 0.94, "Si": 0.0, "Hf": 0.06, "Li": 0.0, "Eu": 0.0}, "lowest_empty_state_shares": {"O": 0.6, "Si": 0.32, "Hf": 0.01, "Li": 0.0, "Eu": 0.07}, "threshold_shift_V": -1.702, "largest_force_left_eV_per_angstrom": 0.116, "dopants": {"Eu": {"effective_coordination_number": 4.8, "oxygen_bond_angstrom": 2.276, "share_of_its_oxygens_on_Si": 0.8, "share_of_its_oxygens_on_Hf": 0.5}, "Li": {"effective_coordination_number": 3.54, "oxygen_bond_angstrom": 1.953, "share_of_its_oxygens_on_Si": 0.32, "share_of_its_oxygens_on_Hf": 0.77}}, "Si_O_Si_bridges": 40, "oxygens_on_one_Si": 15, "O_O_bonds": 0}, "HSE06_on_that_structure": {"slab_gap_eV": 4.418}, "structure_from_the_learned_potentials": {"cell_angstrom": [10.5, 10.5, 27.0], "elements": "O O Si O Si O Si O O O O Si O Si O O Si O O O O O O Si O O O O Si O O O Si Si Si O O Si O O Si O Si O O Si Si O O Si O Si Si O Si Si O O O O O O O O O O O Si O O Si Si O O Hf Hf O O O Hf Hf O O O O Hf Hf O Hf O Hf Hf O O O O O O O Hf Hf O O O O O O O O O Hf Hf O O O Hf Hf O O Hf O Hf O O O O Hf O Hf Hf O Hf Hf O O O O O Hf O Hf O O O Li O O O Li Li Li O O O Li Eu Li Eu", "tags": "00001100111011010101000000110000100001011011001110101111010001100100101011122122111212212221211121221111211112211212122221222111222112221212122111111111111111", "positions_angstrom": [[2.664, 7.051, 7.243], [5.564, 3.476, 7.714], [6.219, 0.589, 6.744], [2.446, 10.055, 8.654], [3.751, 2.733, 11.576], [9.319, 0.033, 12.194], [6.163, 3.412, 6.214], [1.375, 8.033, 5.21], [0.988, 9.23, 15.37], [6.539, 7.193, 9.662], [0.874, 7.173, 13.653], [8.824, 4.387, 7.032], [5.879, 5.543, 11.486], [2.414, 0.365, 12.851], [7.292, 1.156, 7.856], [0.748, 5.684, 11.41], [5.41, 6.345, 5.72], [4.045, 6.87, 9.704], [6.736, 7.254, 5.411], [10.002, 8.071, 11.639], [0.376, 8.959, 7.462], [8.032, 5.595, 7.712], [9.531, 3.603, 8.272], [0.558, 3.048, 8.294], [3.46, 4.846, 8.293], [6.916, 9.828, 6.01], [4.992, 2.56, 12.555], [7.638, 1.746, 12.912], [0.179, 8.973, 5.863], [4.008, 6.889, 5.026], [3.392, 2.081, 8.314], [5.607, 4.732, 5.396], [1.013, 4.029, 11.321], [7.649, 8.38, 6.202], [3.836, 6.4, 8.17], [9.908, 4.815, 5.891], [5.872, 1.86, 5.747], [0.6, 7.692, 15.182], [5.21, 6.528, 7.319], [1.449, 7.901, 9.699], [10.459, 9.595, 11.418], [7.77, 8.082, 7.812], [5.386, 6.88, 10.726], [8.876, 6.254, 9.947], [9.162, 8.438, 5.564], [3.307, 0.58, 7.692], [7.85, 6.79, 8.82], [0.013, 10.053, 9.861], [10.224, 3.424, 12.072], [0.934, 4.253, 5.786], [2.505, 3.775, 11.937], [4.21, 3.451, 8.578], [7.375, 1.545, 9.432], [4.896, 8.025, 11.743], [1.082, 9.201, 8.894], [7.614, 0.305, 12.185], [0.987, 2.714, 5.164], [4.425, 3.242, 10.176], [1.383, 4.032, 7.315], [1.86, 5.415, 5.153], [4.829, 0.07, 7.44], [1.066, 3.357, 9.808], [7.548, 2.977, 9.983], [2.594, 0.757, 6.237], [7.766, 3.491, 6.232], [1.419, 9.797, 12.099], [0.278, 0.039, 5.357], [2.464, 6.873, 5.623], [7.298, 0.367, 10.514], [0.528, 1.597, 7.546], [10.423, 6.726, 12.439], [1.073, 1.298, 6.016], [9.523, 7.569, 15.647], [6.899, 4.56, 16.027], [6.11, 5.42, 17.677], [2.526, 8.682, 21.553], [1.056, 8.685, 20.159], [9.629, 4.848, 15.991], [9.026, 8.693, 19.952], [2.528, 1.68, 21.552], [8.95, 8.307, 17.686], [8.185, 9.994, 16.926], [4.641, 6.097, 16.542], [1.38, 10.433, 21.974], [5.459, 9.115, 15.702], [2.527, 5.178, 21.55], [10.444, 3.431, 20.437], [10.336, 10.035, 18.331], [7.781, 5.183, 21.537], [3.825, 6.93, 21.923], [5.19, 6.932, 20.447], [2.376, 0.148, 15.758], [3.824, 10.431, 21.928], [6.097, 1.622, 15.542], [3.846, 7.001, 14.074], [2.251, 4.232, 16.862], [9.027, 1.682, 19.955], [1.097, 1.298, 16.888], [1.059, 5.18, 20.154], [5.188, 10.432, 20.45], [0.444, 5.21, 17.34], [1.497, 6.575, 16.013], [5.412, 10.456, 18.299], [4.508, 4.263, 14.449], [3.773, 8.686, 19.967], [7.711, 2.223, 17.715], [7.676, 6.791, 17.359], [0.264, 3.382, 18.304], [9.271, 1.839, 15.578], [6.302, 8.683, 20.154], [5.191, 3.431, 20.447], [9.35, 1.108, 17.413], [5.244, 3.563, 18.26], [6.304, 1.68, 20.16], [6.615, 7.02, 14.176], [10.446, 6.932, 20.436], [3.326, 5.574, 15.324], [9.077, 6.935, 21.905], [6.634, 10.43, 21.972], [7.779, 8.683, 21.539], [9.03, 5.184, 19.952], [2.242, 2.516, 17.918], [1.38, 3.432, 21.974], [9.076, 10.435, 21.915], [3.776, 1.679, 19.966], [1.493, 1.193, 13.928], [5.256, 8.434, 13.779], [3.466, 10.136, 13.872], [7.782, 1.681, 21.543], [10.442, 10.435, 20.44], [3.824, 3.428, 21.923], [4.754, 8.762, 17.487], [5.808, 1.779, 17.495], [6.304, 5.183, 20.153], [6.635, 3.436, 21.968], [1.383, 6.929, 21.968], [0.025, 7.027, 18.264], [9.075, 3.434, 21.908], [8.083, 5.904, 14.947], [3.776, 5.178, 19.966], [6.051, 3.033, 14.157], [1.058, 1.683, 20.158], [6.636, 6.934, 21.966], [5.321, 7.124, 18.47], [2.944, 8.026, 10.828], [7.504, 4.298, 13.611], [3.004, 1.263, 11.624], [3.615, 1.563, 16.818], [1.433, 8.82, 18.275], [8.388, 3.403, 16.341], [5.326, 5.707, 13.317], [9.111, 6.026, 13.016], [6.77, 9.748, 13.014], [2.909, 9.269, 17.136], [6.972, 10.333, 15.443], [9.846, 1.897, 13.603], [0.22, 6.583, 9.76], [7.96, 4.687, 11.468]]}, "structure_after_r2SCAN": {"cell_angstrom": [10.5, 10.5, 27.0], "elements": "O O Si O Si O Si O O O O Si O Si O O Si O O O O O O Si O O O O Si O O O Si Si Si O O Si O O Si O Si O O Si Si O O Si O Si Si O Si Si O O O O O O O O O O O Si O O Si Si O O Hf Hf O O O Hf Hf O O O O Hf Hf O Hf O Hf Hf O O O O O O O Hf Hf O O O O O O O O O Hf Hf O O O Hf Hf O O Hf O Hf O O O O Hf O Hf Hf O Hf Hf O O O O O Hf O Hf O O O Li O O O Li Li Li O O O Li Eu Li Eu", "tags": "00001100111011010101000000110000100001011011001110101111010001100100101011122122111212212221211121221111211112211212122221222111222112221212122111111111111111", "positions_angstrom": [[2.664, 7.051, 7.243], [5.564, 3.476, 7.714], [6.219, 0.589, 6.744], [2.446, 10.055, 8.654], [3.874, 2.68, 11.547], [9.4, -0.068, 12.187], [6.163, 3.412, 6.214], [1.375, 8.033, 5.21], [1.22, 9.122, 15.129], [6.575, 7.137, 9.658], [1.084, 6.998, 13.536], [8.824, 4.387, 7.032], [5.832, 5.543, 11.468], [2.597, 0.276, 12.732], [7.292, 1.156, 7.856], [0.85, 5.607, 11.298], [5.41, 6.345, 5.72], [4.058, 6.887, 9.684], [6.736, 7.254, 5.411], [10.128, 7.997, 11.632], [0.376, 8.959, 7.462], [8.032, 5.595, 7.712], [9.531, 3.603, 8.272], [0.558, 3.048, 8.294], [3.46, 4.846, 8.293], [6.916, 9.828, 6.01], [5.145, 2.506, 12.482], [7.786, 1.72, 12.897], [0.179, 8.973, 5.863], [4.008, 6.889, 5.026], [3.392, 2.081, 8.314], [5.607, 4.732, 5.396], [1.11, 3.962, 11.284], [7.649, 8.38, 6.202], [3.836, 6.4, 8.17], [9.908, 4.815, 5.891], [5.872, 1.86, 5.747], [0.789, 7.591, 15.036], [5.21, 6.528, 7.319], [1.51, 7.866, 9.654], [10.537, 9.521, 11.4], [7.77, 8.082, 7.812], [5.388, 6.885, 10.706], [8.975, 6.321, 9.889], [9.162, 8.438, 5.564], [3.307, 0.58, 7.692], [7.89, 6.801, 8.81], [0.026, 9.993, 9.846], [10.319, 3.39, 12.036], [0.934, 4.253, 5.786], [2.587, 3.672, 11.918], [4.21, 3.451, 8.578], [7.411, 1.498, 9.439], [4.928, 8.092, 11.662], [1.104, 9.173, 8.882], [7.712, 0.27, 12.198], [0.987, 2.714, 5.164], [4.49, 3.248, 10.151], [1.383, 4.032, 7.315], [1.86, 5.415, 5.153], [4.829, 0.07, 7.44], [1.131, 3.289, 9.778], [7.57, 2.938, 9.947], [2.594, 0.757, 6.237], [7.766, 3.491, 6.232], [1.533, 9.762, 11.995], [0.278, 0.039, 5.357], [2.464, 6.873, 5.623], [7.372, 0.332, 10.529], [0.528, 1.597, 7.546], [10.553, 6.623, 12.368], [1.073, 1.298, 6.016], [9.705, 7.531, 15.472], [7.008, 4.385, 15.867], [6.199, 5.246, 17.478], [2.721, 8.525, 21.31], [1.25, 8.528, 19.917], [9.762, 4.763, 15.816], [9.221, 8.536, 19.71], [2.722, 1.523, 21.31], [9.056, 8.176, 17.448], [8.324, 9.885, 16.742], [4.644, 5.91, 16.488], [1.575, 10.276, 21.731], [5.463, 9.034, 15.601], [2.722, 5.021, 21.308], [10.638, 3.274, 20.195], [10.486, 9.89, 18.111], [7.975, 5.026, 21.294], [4.02, 6.774, 21.68], [5.384, 6.775, 20.205], [2.601, 0.009, 15.626], [4.018, 10.274, 21.685], [6.258, 1.482, 15.407], [3.996, 6.862, 13.978], [2.339, 4.07, 16.637], [9.221, 1.525, 19.712], [1.286, 1.127, 16.711], [1.253, 5.024, 19.912], [5.382, 10.275, 20.207], [0.567, 5.064, 17.168], [1.632, 6.475, 15.916], [5.562, 10.277, 18.104], [4.588, 4.107, 14.402], [3.967, 8.529, 19.724], [7.839, 2.096, 17.578], [7.811, 6.638, 16.957], [0.394, 3.214, 18.086], [9.458, 1.835, 15.543], [6.497, 8.526, 19.911], [5.386, 3.274, 20.204], [9.479, 0.995, 17.309], [5.394, 3.403, 18.057], [6.499, 1.523, 19.918], [6.742, 7.005, 14.091], [10.64, 6.775, 20.193], [3.394, 5.428, 15.19], [9.272, 6.778, 21.663], [6.829, 10.273, 21.729], [7.974, 8.526, 21.296], [9.225, 5.027, 19.71], [2.386, 2.366, 17.71], [1.574, 3.275, 21.731], [9.27, 10.278, 21.673], [3.971, 1.522, 19.724], [1.753, 1.133, 13.837], [5.32, 8.356, 13.701], [3.646, 9.988, 13.701], [7.976, 1.524, 21.3], [10.636, 10.278, 20.197], [4.019, 3.271, 21.68], [4.82, 8.596, 17.382], [5.962, 1.607, 17.339], [6.499, 5.026, 19.91], [6.83, 3.279, 21.726], [1.577, 6.772, 21.726], [0.121, 6.882, 18.054], [9.27, 3.277, 21.666], [8.179, 5.869, 14.874], [3.971, 5.021, 19.724], [6.19, 2.962, 14.104], [1.253, 1.526, 19.915], [6.831, 6.777, 21.724], [5.633, 7.005, 18.252], [2.988, 8.074, 10.828], [7.48, 4.348, 13.488], [3.187, 1.18, 11.511], [3.788, 1.433, 16.657], [1.48, 8.629, 18.02], [8.538, 3.32, 16.269], [5.488, 5.602, 13.328], [9.244, 5.955, 12.972], [6.855, 9.731, 13.034], [2.993, 9.149, 17.034], [7.064, 10.194, 15.23], [10.067, 1.806, 13.562], [0.311, 6.521, 9.678], [7.975, 4.69, 11.39]]}, "run_times": ["melt and quench of 2 cells with the learned potential PET-MAD, 64 runs (158 atoms): 2,385 to 8,023 s each on 4 vCPUs (AMD EPYC, Intel Xeon).", "r²SCAN relaxation in VASP, 128 runs (158 atoms): 841 to 3,343 s each on 16 vCPUs (AMD EPYC, Intel Xeon).", "HSE06 single point in VASP, 4 runs (158 atoms): 1,158 to 1,667 s each on 16 vCPUs (AMD EPYC, Intel Xeon)."]}